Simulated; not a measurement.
{"formula": "Ru5Rh3", "space_group": "Pmm2", "property": "Bader charges", "method": {"name": "r²SCAN, with Bader's analysis of the density", "program": "our DFT code", "known_error": "In our tests on over 100 crystals, our DFT code's and VASP's mean charges of an element differed by 0.01 e in the median, and by about 0.3 e at most, in perchlorates, where our DFT code's match a calculation with all the electrons."}, "notes": ["Sites are numbered by element in the order of the structure's list, and are given only where an element's atoms differ by 0.05 e or more.", "A Bader charge is not an oxidation state: in a salt it's usually smaller, and in an alloy it also counts how the atoms share the space.", "Our own script averages the atoms' charges, and gives any maximum of the density on a bond between two like atoms of a non-metal or metalloid to those atoms.", "Electrons between the atoms, as in an electride, count as an atom's unless the density has a maximum there."], "values": {"mean_charges_e": {"Ru": 0.06, "Rh": -0.1}, "charges_of_unlike_sites_e": {"Ru1": 0.1, "Ru2": 0.06, "Ru3": 0.06, "Ru4": 0.03, "Ru5": 0.05}, "mean_basin_volumes_Å3": {"Ru": 13.4, "Rh": 13.8}}, "structure": {"cell": {"a": 2.705, "b": 4.276, "c": 9.386}, "sites": [["Ru", "1a", 0, 0, 0], ["Ru", "1a", 0, 0, 0.494], ["Ru", "1b", 0, 0.5, 0.1653], ["Ru", "1c", 0.5, 0, 0.2479], ["Ru", "1d", 0.5, 0.5, 0.4104], ["Rh", "1b", 0, 0.5, 0.6611], ["Rh", "1c", 0.5, 0, 0.7475], ["Rh", "1d", 0.5, 0.5, 0.9156]], "relaxed_in": "r²SCAN", "starting_structure": "a calculated one from the Alexandria database"}, "ground_state": {"method": "r²SCAN", "program": "our DFT code", "energy_above_hull_meV_per_atom": 11, "magnetic_order": "none"}, "run_times": {"this_property": ["Our DFT code, r²SCAN single point with Bader charges (8 atoms, 784 k-points): 56 s on 4 vCPUs (AMD EPYC)."]}}